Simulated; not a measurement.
{"formula": "Zn2Ge3O8", "space_group": "P4_332", "property": "core-level binding energy in X-ray photoemission", "of": {"line": "Ge 3d5/2"}, "method": {"name": "HSE06 without the valence electrons' spin–orbit coupling, with a core electron taken out of one atom in a supercell of 104 atoms, and the valence electrons relaxed (ΔSCF)", "program": "dft", "known_error": "In our tests without moments, this calculation in HSE06 put 15 measured lines of elements past Ti too low by 0.4 to 2.8 eV, so only differences between one element's crystals should be set against measurements."}, "notes": ["The hole leaves the supercell charged. The DFT code adds 0.54 eV for its periodic images, with the electrons' permittivity of 3.7 that it gives in r²SCAN.", "Counted from the valence band's top, an energy tells as much of that top as of the atom's charge, and a spectrum that is counted from the Fermi level would lie higher.", "The energies are the calculation's own, with no measured line to set their scale. In the supercell, the DFT code's search for a lower state of the electrons was off. Satellites, vibrations and surfaces are left out.", "The remaining notes are on the crystal's structure and ground state.", "The gap in r²SCAN is typically 20 to 30% too narrow, by our tests."], "values": {"binding_energy_from_the_valence_band_top_eV": 28.17, "counted_from": "the valence band's top"}, "structure": {"cell": {"a": 8.217}, "sites": [["Zn", "8c", 0.0027, 0.0027, 0.0027], ["Ge", "12d", 0.125, 0.3714, 0.8786], ["O", "8c", 0.3877, 0.3877, 0.3877], ["O", "24e", 0.0986, 0.1394, 0.3959]], "relaxed_in": "r²SCAN", "starting_structure": "a calculated one from the Materials Project"}, "ground_state": {"method": "r²SCAN", "program": "dft", "energy_above_hull_meV_per_atom": 5, "magnetic_order": "none"}, "notes_on_the_results": {"notes": ["The same calculation in plain r²SCAN gives 29.85 eV. Part of that difference is the core's own, and alike in all of the element's crystals."]}, "run_times": {"this_property": ["HSE06 single point (52 atoms, 2×2×2 k-mesh): 92 s on 16 vCPUs (AMD EPYC).", "r²SCAN DFPT permittivity and Born charges with their ground state (52 atoms, 3×3×3 k-mesh, 4×4×4 k-mesh for the field's response in a reduced basis): 2.5 min on 16 vCPUs (AMD EPYC).", "pydefect, image-charge correction: 2 s on 4 vCPUs (AMD EPYC).", "HSE06 ΔSCF core-level binding energy from a ground state and a spin-polarised core-hole run (104 atoms, 4 k-points): 16 min on 32 vCPUs (AMD EPYC).", "r²SCAN single point (52 atoms, 2×2×2 k-mesh): 9 s on 4 vCPUs (AMD EPYC).", "r²SCAN ΔSCF core-level binding energy from a ground state and a spin-polarised core-hole run (104 atoms, 4 k-points): 53 s on 16 vCPUs (AMD EPYC).", "Together these used 9.8 vCPU-hours."]}}